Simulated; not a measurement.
{"formula": "MgSb2O6", "space_group": "P4_2/mnm", "property": "band gap under pressure", "method": {"name": "r²SCAN, from cells of slightly less and more volume with the shape and atoms relaxed, at 0 K", "program": "dft", "known_error": "In our tests of r²SCAN on nine mostly stiff crystals without moments, the gap's dE/d ln V was on average 1.0 eV from the measured one and its dE/dP 7 meV per GPa, though a soft crystal's error per GPa can be many times that."}, "notes": ["The slopes leave out spin–orbit coupling, which can change them.", "The remaining notes are on the crystal's structure and ground state.", "The gap in r²SCAN is typically 20 to 30% too narrow, by our tests."], "values": {"gap_slope_with_pressure_meV_per_GPa": 53.0, "gap_slope_with_log_volume_eV": -9.81, "least_direct_gap_slope_with_log_volume_eV": -9.81, "hydrostatic_bulk_modulus_GPa": 185}, "structure": {"cell": {"a": 4.668, "c": 9.264}, "sites": [["Mg", "2a", 0, 0, 0], ["Sb", "4e", 0, 0, 0.3323], ["O", "4f", 0.3101, 0.3101, 0], ["O", "8j", 0.3016, 0.3016, 0.328]], "relaxed_in": "r²SCAN", "starting_structure": "a measured one from the Crystallography Open Database"}, "ground_state": {"method": "r²SCAN", "program": "dft", "energy_above_hull_meV_per_atom": 0, "band_gap_eV": 2.11, "band_gap_with_spin_orbit_eV": 2.12, "magnetic_order": "none"}, "notes_on_the_results": {"notes": ["With 2% less and more volume (steps of 0.02 in ln V), and the shape and atoms relaxed, the pressure changes by +3.88 and −3.53 GPa, which is a bulk modulus of 185 GPa. Each 1% of volume changes a by 0.39% and c by 0.23%.", "The r²SCAN gap changes by +199 meV when squeezed and by −193 meV when stretched, so dE/d ln V is −9.81 eV and dE/dP is 53.0 meV per GPa.", "The gap stays direct, so the least direct gap has nearly the same slope."]}, "run_times": {"this_property": ["r²SCAN relaxation in a fixed cell, 5 runs (18 atoms, 192 k-points): from 6 s (1 step) to 11 s (2 steps) on 16 vCPUs (AMD EPYC), summing to 41 s.", "r²SCAN single point with band energies, 3 runs (18 atoms, 75 k-points, bands at 30 k-points): 11 to 12 s each on 4 vCPUs (AMD EPYC), summing to 34 s.", "Together these used 13 vCPU-minutes."]}}